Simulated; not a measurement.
{"formula": "BaZnSnS4", "space_group": "Fdd2", "property": "infrared spectrum", "method": {"name": "r²SCAN+rVV10, from the harmonic vibrations at Γ and the Born charges, with the response to a field in r²SCAN", "program": "dft", "known_error": "In our tests of r²SCAN on 200 measured infrared and Raman lines of 41 crystals, half of the frequencies were within 1.6% and nine in ten within 7%, soft ones worst, but no intensity was compared with a measurement."}, "notes": ["By symmetry, the optical modes are 41A2, seen in Raman spectra alone; and 40A1 + 42B1 + 42B2, seen in both Raman and infrared spectra.", "Only a few kinds of bond are examined in naming a mode's motion, so it may also stretch others.", "The lines are at their harmonic, transverse frequencies. Stability away from Γ wasn't calculated. Intensities are areas, averaged over directions and for a mole of the formula as it's written. A relative one has the largest as 100, and is null where symmetry forbids the line. Brackets give the direction of the field that is absorbed. Only the main shares of the kinetic energy are given.", "The values leave out spin–orbit coupling.", "The remaining notes are on the crystal's structure and ground state.", "The gap in r²SCAN+rVV10 is typically 20 to 30% too narrow, by our tests."], "caution": "Some of these results are doubtful; see the notes after them.", "values": {"infrared_active_lines": 124, "strongest_line_cm-1": 335, "its_intensity_km_per_mol": 186, "total_intensity_km_per_mol": 1948, "highest_polar_longitudinal_frequency_cm-1": 392, "lines": [{"frequency_cm-1": 47, "symmetry": "A1 (∥ c)", "relative_intensity": 0, "raman_active": true, "kinetic_energy": "Sn 33%, S 24%, Ba 24%"}, {"frequency_cm-1": 49, "symmetry": "B1 (∥ a)", "relative_intensity": 0, "raman_active": true, "kinetic_energy": "Ba 45%, Sn 27%, S 20%"}, {"frequency_cm-1": 49, "symmetry": "A2", "relative_intensity": null, "raman_active": true, "kinetic_energy": "Ba 83%"}, {"frequency_cm-1": 52, "symmetry": "A1 (∥ c)", "relative_intensity": 0, "raman_active": true, "kinetic_energy": "Ba 30%, Sn 29%, S 25%"}, {"frequency_cm-1": 52, "symmetry": "B1 (∥ a)", "relative_intensity": 0, "raman_active": true, "kinetic_energy": "Sn 35%, Ba 33%, S 22%"}, {"frequency_cm-1": 53, "symmetry": "B2 (∥ b)", "relative_intensity": 0, "raman_active": true, "kinetic_energy": "Ba 49%, Sn 22%, S 19%"}, {"frequency_cm-1": 53, "symmetry": "A2", "relative_intensity": null, "raman_active": true, "kinetic_energy": "Ba 52%, Sn 21%, S 18%"}, {"frequency_cm-1": 56, "symmetry": "B1 (∥ a)", "relative_intensity": 0, "raman_active": true, "kinetic_energy": "Sn 38%, S 29%, Zn 22%"}, {"frequency_cm-1": 57, "symmetry": "B1 (∥ a)", "relative_intensity": 0, "raman_active": true, "kinetic_energy": "Ba 53%, S 21%, Zn 15%"}, {"frequency_cm-1": 57, "symmetry": "B2 (∥ b)", "relative_intensity": 0, "raman_active": true, "kinetic_energy": "Ba 41%, Sn 23%, S 21%"}, {"frequency_cm-1": 58, "symmetry": "A2", "relative_intensity": null, "raman_active": true, "kinetic_energy": "Ba 43%, Sn 30%, S 18%"}, {"frequency_cm-1": 59, "symmetry": "A1 (∥ c)", "relative_intensity": 0, "raman_active": true, "kinetic_energy": "Ba 44%, Sn 30%, S 18%"}, {"frequency_cm-1": 61, "symmetry": "A1 (∥ c)", "relative_intensity": 0, "raman_active": true, "kinetic_energy": "Ba 66%"}, {"frequency_cm-1": 62, "symmetry": "B2 (∥ b)", "relative_intensity": 0, "raman_active": true, "kinetic_energy": "Ba 61%, S 18%, Sn 16%"}, {"frequency_cm-1": 62, "symmetry": "B1 (∥ a)", "relative_intensity": 0, "raman_active": true, "kinetic_energy": "Ba 39%, Sn 23%, S 19%"}, {"frequency_cm-1": 62, "symmetry": "A2", "relative_intensity": null, "raman_active": true, "kinetic_energy": "Sn 35%, Ba 30%, S 22%"}, {"frequency_cm-1": 63, "symmetry": "B2 (∥ b)", "relative_intensity": 0, "raman_active": true, "kinetic_energy": "Ba 52%, S 19%, Sn 18%"}, {"frequency_cm-1": 64, "symmetry": "B1 (∥ a)", "relative_intensity": 0, "raman_active": true, "kinetic_energy": "Ba 53%, S 21%"}, {"frequency_cm-1": 64, "symmetry": "A1 (∥ c)", "relative_intensity": 0, "raman_active": true, "kinetic_energy": "Ba 52%, Sn 24%, S 20%"}, {"frequency_cm-1": 65, "symmetry": "A2", "relative_intensity": null, "raman_active": true, "kinetic_energy": "Ba 69%"}, {"frequency_cm-1": 66, "symmetry": "B2 (∥ b)", "relative_intensity": 0, "raman_active": true, "kinetic_energy": "Sn 33%, S 24%, Ba 23%"}, {"frequency_cm-1": 66, "symmetry": "A2", "relative_intensity": null, "raman_active": true, "kinetic_energy": "Zn 37%, S 23%, Sn 23%"}, {"frequency_cm-1": 66, "symmetry": "B2 (∥ b)", "relative_intensity": 0, "raman_active": true, "kinetic_energy": "Zn 32%, Sn 28%, S 23%"}, {"frequency_cm-1": 68, "symmetry": "A2", "relative_intensity": null, "raman_active": true, "kinetic_energy": "Sn 37%, Zn 28%, S 25%"}, {"frequency_cm-1": 71, "symmetry": "A1 (∥ c)", "relative_intensity": 1, "raman_active": true, "kinetic_energy": "Sn 35%, Zn 30%, S 23%"}, {"frequency_cm-1": 71, "symmetry": "B1 (∥ a)", "relative_intensity": 0, "raman_active": true, "kinetic_energy": "Zn 36%, Sn 32%, S 21%"}, {"frequency_cm-1": 72, "symmetry": "B2 (∥ b)", "relative_intensity": 0, "raman_active": true, "kinetic_energy": "Ba 40%, Sn 29%, S 18%"}, {"frequency_cm-1": 73, "symmetry": "A2", "relative_intensity": null, "raman_active": true, "kinetic_energy": "Zn 39%, Sn 34%, S 23%"}, {"frequency_cm-1": 74, "symmetry": "B1 (∥ a)", "relative_intensity": 2, "raman_active": true, "kinetic_energy": "Ba 29%, S 29%, Sn 21%"}, {"frequency_cm-1": 75, "symmetry": "A1 (∥ c)", "relative_intensity": 1, "raman_active": true, "kinetic_energy": "Ba 39%, S 23%, Zn 23%"}, {"frequency_cm-1": 75, "symmetry": "A1 (∥ c)", "relative_intensity": 2, "raman_active": true, "kinetic_energy": "Ba 32%, Zn 32%, S 21%"}, {"frequency_cm-1": 80, "symmetry": "A1 (∥ c)", "relative_intensity": 0, "raman_active": true, "kinetic_energy": "Zn 38%, Sn 35%, S 23%"}, {"frequency_cm-1": 82, "symmetry": "B2 (∥ b)", "relative_intensity": 0, "raman_active": true, "kinetic_energy": "Zn 37%, Sn 26%, Ba 18%"}, {"frequency_cm-1": 82, "symmetry": "B1 (∥ a)", "relative_intensity": 0, "raman_active": true, "kinetic_energy": "Ba 32%, Zn 28%, Sn 25%"}, {"frequency_cm-1": 83, "symmetry": "A2", "relative_intensity": null, "raman_active": true, "kinetic_energy": "Zn 45%, Sn 21%, S 20%"}, {"frequency_cm-1": 84, "symmetry": "A1 (∥ c)", "relative_intensity": 1, "raman_active": true, "kinetic_energy": "Sn 36%, Zn 26%, S 20%"}, {"frequency_cm-1": 85, "symmetry": "A2", "relative_intensity": null, "raman_active": true, "kinetic_energy": "Sn 39%, Zn 29%, S 21%"}, {"frequency_cm-1": 85, "symmetry": "B2 (∥ b)", "relative_intensity": 0, "raman_active": true, "kinetic_energy": "Zn 36%, Ba 23%, Sn 21%"}, {"frequency_cm-1": 87, "symmetry": "B1 (∥ a)", "relative_intensity": 0, "raman_active": true, "kinetic_energy": "Zn 37%, Sn 25%, Ba 23%"}, {"frequency_cm-1": 88, "symmetry": "B2 (∥ b)", "relative_intensity": 2, "raman_active": true, "kinetic_energy": "Zn 56%, S 18%"}, {"frequency_cm-1": 89, "symmetry": "A2", "relative_intensity": null, "raman_active": true, "kinetic_energy": "Ba 35%, Sn 27%, Zn 22%"}, {"frequency_cm-1": 89, "symmetry": "B2 (∥ b)", "relative_intensity": 2, "raman_active": true, "kinetic_energy": "Ba 43%, Sn 22%, Zn 21%"}, {"frequency_cm-1": 90, "symmetry": "A1 (∥ c)", "relative_intensity": 1, "raman_active": true, "kinetic_energy": "Ba 31%, Sn 25%, Zn 23%"}, {"frequency_cm-1": 91, "symmetry": "A2", "relative_intensity": null, "raman_active": true, "kinetic_energy": "Sn 52%, S 18%, Ba 16%"}, {"frequency_cm-1": 95, "symmetry": "B2 (∥ b)", "relative_intensity": 6, "raman_active": true, "kinetic_energy": "Ba 45%, Sn 39%"}, {"frequency_cm-1": 95, "symmetry": "B1 (∥ a)", "relative_intensity": 2, "raman_active": true, "kinetic_energy": "Ba 43%, Sn 24%, Zn 20%"}, {"frequency_cm-1": 100, "symmetry": "B2 (∥ b)", "relative_intensity": 0, "raman_active": true, "kinetic_energy": "Ba 40%, Sn 31%, Zn 16%"}, {"frequency_cm-1": 100, "symmetry": "A2", "relative_intensity": null, "raman_active": true, "kinetic_energy": "Zn 33%, S 26%, Ba 21%"}, {"frequency_cm-1": 101, "symmetry": "B1 (∥ a)", "relative_intensity": 0, "raman_active": true, "kinetic_energy": "Ba 52%, Sn 19%, S 18%"}, {"frequency_cm-1": 101, "symmetry": "A1 (∥ c)", "relative_intensity": 0, "raman_active": true, "kinetic_energy": "Ba 56%, S 17%"}, {"frequency_cm-1": 104, "symmetry": "A2", "relative_intensity": null, "raman_active": true, "kinetic_energy": "Zn 29%, Sn 24%, Ba 24%"}, {"frequency_cm-1": 108, "symmetry": "B1 (∥ a)", "relative_intensity": 0, "raman_active": true, "kinetic_energy": "Ba 72%"}, {"frequency_cm-1": 108, "symmetry": "B2 (∥ b)", "relative_intensity": 0, "raman_active": true, "kinetic_energy": "Ba 48%, S 21%, Sn 17%"}, {"frequency_cm-1": 110, "symmetry": "B1 (∥ a)", "relative_intensity": 0, "raman_active": true, "kinetic_energy": "Ba 84%"}, {"frequency_cm-1": 113, "symmetry": "A2", "relative_intensity": null, "raman_active": true, "kinetic_energy": "S 33%, Zn 27%, Ba 22%"}, {"frequency_cm-1": 114, "symmetry": "B2 (∥ b)", "relative_intensity": 0, "raman_active": true, "kinetic_energy": "Ba 47%, S 21%, Zn 19%"}, {"frequency_cm-1": 116, "symmetry": "B1 (∥ a)", "relative_intensity": 4, "raman_active": true, "kinetic_energy": "Zn 38%, Sn 26%, Ba 20%"}, {"frequency_cm-1": 117, "symmetry": "A1 (∥ c)", "relative_intensity": 9, "raman_active": true, "kinetic_energy": "Zn 37%, Sn 28%, S 18%"}, {"frequency_cm-1": 123, "symmetry": "B2 (∥ b)", "relative_intensity": 0, "raman_active": true, "kinetic_energy": "Ba 45%, S 24%, Zn 17%"}, {"frequency_cm-1": 126, "symmetry": "B1 (∥ a)", "relative_intensity": 2, "raman_active": true, "kinetic_energy": "Zn 41%, Sn 24%, S 23%"}, {"frequency_cm-1": 126, "symmetry": "A1 (∥ c)", "relative_intensity": 0, "raman_active": true, "kinetic_energy": "Zn 43%, S 24%, Sn 23%"}, {"frequency_cm-1": 139, "symmetry": "B1 (∥ a)", "relative_intensity": 0, "raman_active": true, "kinetic_energy": "Zn 45%, Sn 30%, S 25%"}, {"frequency_cm-1": 140, "symmetry": "A1 (∥ c)", "relative_intensity": 0, "raman_active": true, "kinetic_energy": "Zn 45%, Sn 30%, S 24%"}, {"frequency_cm-1": 144, "symmetry": "A1 (∥ c)", "relative_intensity": 0, "raman_active": true, "kinetic_energy": "S 86%"}, {"frequency_cm-1": 145, "symmetry": "B2 (∥ b)", "relative_intensity": 2, "raman_active": true, "kinetic_energy": "S 86%"}, {"frequency_cm-1": 146, "symmetry": "A2", "relative_intensity": null, "raman_active": true, "kinetic_energy": "S 84%"}, {"frequency_cm-1": 149, "symmetry": "B2 (∥ b)", "relative_intensity": 0, "raman_active": true, "kinetic_energy": "Zn 39%, S 33%, Sn 26%"}, {"frequency_cm-1": 152, "symmetry": "A2", "relative_intensity": null, "raman_active": true, "kinetic_energy": "S 38%, Zn 34%, Sn 21%"}, {"frequency_cm-1": 153, "symmetry": "B1 (∥ a)", "relative_intensity": 0, "raman_active": true, "kinetic_energy": "S 85%"}, {"frequency_cm-1": 153, "symmetry": "B2 (∥ b)", "relative_intensity": 0, "raman_active": true, "kinetic_energy": "S 36%, Zn 35%, Sn 22%"}, {"frequency_cm-1": 155, "symmetry": "A1 (∥ c)", "relative_intensity": 0, "raman_active": true, "kinetic_energy": "S 82%"}, {"frequency_cm-1": 155, "symmetry": "A1 (∥ c)", "relative_intensity": 0, "raman_active": true, "kinetic_energy": "Zn 38%, S 35%, Sn 27%"}, {"frequency_cm-1": 156, "symmetry": "A2", "relative_intensity": null, "raman_active": true, "kinetic_energy": "Zn 36%, S 33%, Sn 24%"}, {"frequency_cm-1": 157, "symmetry": "B1 (∥ a)", "relative_intensity": 0, "raman_active": true, "kinetic_energy": "S 89%"}, {"frequency_cm-1": 159, "symmetry": "B1 (∥ a)", "relative_intensity": 0, "raman_active": true, "kinetic_energy": "Zn 38%, S 30%, Sn 27%"}, {"frequency_cm-1": 161, "symmetry": "B2 (∥ b)", "relative_intensity": 0, "raman_active": true, "kinetic_energy": "S 87%"}, {"frequency_cm-1": 163, "symmetry": "A2", "relative_intensity": null, "raman_active": true, "kinetic_energy": "S 88%"}, {"frequency_cm-1": 166, "symmetry": "A2", "relative_intensity": null, "raman_active": true, "kinetic_energy": "S 83%"}, {"frequency_cm-1": 166, "symmetry": "B1 (∥ a)", "relative_intensity": 0, "raman_active": true, "kinetic_energy": "S 93%"}, {"frequency_cm-1": 167, "symmetry": "A1 (∥ c)", "relative_intensity": 0, "raman_active": true, "kinetic_energy": "S 91%"}, {"frequency_cm-1": 168, "symmetry": "B2 (∥ b)", "relative_intensity": 6, "raman_active": true, "kinetic_energy": "S 81%"}, {"frequency_cm-1": 171, "symmetry": "B1 (∥ a)", "relative_intensity": 0, "raman_active": true, "kinetic_energy": "S 96%"}, {"frequency_cm-1": 173, "symmetry": "A1 (∥ c)", "relative_intensity": 0, "raman_active": true, "kinetic_energy": "S 93%"}, {"frequency_cm-1": 175, "symmetry": "A2", "relative_intensity": null, "raman_active": true, "kinetic_energy": "S 93%"}, {"frequency_cm-1": 179, "symmetry": "B2 (∥ b)", "relative_intensity": 12, "raman_active": true, "kinetic_energy": "S 85%"}, {"frequency_cm-1": 180, "symmetry": "B1 (∥ a)", "relative_intensity": 0, "raman_active": true, "kinetic_energy": "S 84%"}, {"frequency_cm-1": 181, "symmetry": "A2", "relative_intensity": null, "raman_active": true, "kinetic_energy": "S 91%"}, {"frequency_cm-1": 182, "symmetry": "B2 (∥ b)", "relative_intensity": 80, "raman_active": true, "kinetic_energy": "S 85%"}, {"frequency_cm-1": 185, "symmetry": "A2", "relative_intensity": null, "raman_active": true, "kinetic_energy": "S 92%"}, {"frequency_cm-1": 185, "symmetry": "B2 (∥ b)", "relative_intensity": 2, "raman_active": true, "kinetic_energy": "S 90%"}, {"frequency_cm-1": 186, "symmetry": "B1 (∥ a)", "relative_intensity": 0, "raman_active": true, "kinetic_energy": "S 88%"}, {"frequency_cm-1": 187, "symmetry": "A1 (∥ c)", "relative_intensity": 3, "raman_active": true, "kinetic_energy": "S 89%"}, {"frequency_cm-1": 189, "symmetry": "A1 (∥ c)", "relative_intensity": 3, "raman_active": true, "kinetic_energy": "S 90%"}, {"frequency_cm-1": 190, "symmetry": "A1 (∥ c)", "relative_intensity": 5, "raman_active": true, "kinetic_energy": "S 83%"}, {"frequency_cm-1": 190, "symmetry": "B2 (∥ b)", "relative_intensity": 0, "raman_active": true, "kinetic_energy": "S 88%"}, {"frequency_cm-1": 191, "symmetry": "B1 (∥ a)", "relative_intensity": 52, "raman_active": true, "kinetic_energy": "S 83%"}, {"frequency_cm-1": 192, "symmetry": "A1 (∥ c)", "relative_intensity": 34, "raman_active": true, "kinetic_energy": "S 85%"}, {"frequency_cm-1": 194, "symmetry": "B2 (∥ b)", "relative_intensity": 0, "raman_active": true, "kinetic_energy": "S 88%"}, {"frequency_cm-1": 194, "symmetry": "A2", "relative_intensity": null, "raman_active": true, "kinetic_energy": "S 90%"}, {"frequency_cm-1": 197, "symmetry": "B1 (∥ a)", "relative_intensity": 94, "raman_active": true, "kinetic_energy": "S 81%"}, {"frequency_cm-1": 198, "symmetry": "A2", "relative_intensity": null, "raman_active": true, "kinetic_energy": "S 91%"}, {"frequency_cm-1": 231, "symmetry": "B2 (∥ b)", "relative_intensity": 37, "raman_active": true, "kinetic_energy": "S 83%, Zn 16%", "motion": "stretches Zn–S"}, {"frequency_cm-1": 231, "symmetry": "A1 (∥ c)", "relative_intensity": 9, "raman_active": true, "kinetic_energy": "S 80%", "motion": "stretches Zn–S"}, {"frequency_cm-1": 231, "symmetry": "B1 (∥ a)", "relative_intensity": 38, "raman_active": true, "kinetic_energy": "S 79%", "motion": "stretches Zn–S"}, {"frequency_cm-1": 233, "symmetry": "B1 (∥ a)", "relative_intensity": 2, "raman_active": true, "kinetic_energy": "S 83%, Zn 15%", "motion": "stretches Zn–S"}, {"frequency_cm-1": 234, "symmetry": "A2", "relative_intensity": null, "raman_active": true, "kinetic_energy": "S 84%, Zn 15%", "motion": "stretches Zn–S"}, {"frequency_cm-1": 235, "symmetry": "B1 (∥ a)", "relative_intensity": 4, "raman_active": true, "kinetic_energy": "S 77%, Zn 18%", "motion": "stretches Zn–S"}, {"frequency_cm-1": 235, "symmetry": "A1 (∥ c)", "relative_intensity": 8, "raman_active": true, "kinetic_energy": "S 78%, Zn 18%", "motion": "stretches Zn–S"}, {"frequency_cm-1": 237, "symmetry": "A1 (∥ c)", "relative_intensity": 0, "raman_active": true, "kinetic_energy": "S 85%", "motion": "stretches Zn–S"}, {"frequency_cm-1": 239, "symmetry": "B2 (∥ b)", "relative_intensity": 5, "raman_active": true, "kinetic_energy": "S 84%", "motion": "stretches Zn–S"}, {"frequency_cm-1": 240, "symmetry": "A2", "relative_intensity": null, "raman_active": true, "kinetic_energy": "S 84%, Zn 15%", "motion": "stretches Zn–S"}, {"frequency_cm-1": 240, "symmetry": "A1 (∥ c)", "relative_intensity": 3, "raman_active": true, "kinetic_energy": "S 85%", "motion": "stretches Zn–S"}, {"frequency_cm-1": 240, "symmetry": "B2 (∥ b)", "relative_intensity": 0, "raman_active": true, "kinetic_energy": "S 81%, Zn 18%", "motion": "stretches Zn–S"}, {"frequency_cm-1": 240, "symmetry": "B1 (∥ a)", "relative_intensity": 0, "raman_active": true, "kinetic_energy": "S 85%", "motion": "stretches Zn–S"}, {"frequency_cm-1": 241, "symmetry": "A2", "relative_intensity": null, "raman_active": true, "kinetic_energy": "S 80%, Zn 19%", "motion": "stretches Zn–S"}, {"frequency_cm-1": 245, "symmetry": "B2 (∥ b)", "relative_intensity": 0, "raman_active": true, "kinetic_energy": "S 80%, Zn 20%", "motion": "stretches Zn–S"}, {"frequency_cm-1": 249, "symmetry": "A2", "relative_intensity": null, "raman_active": true, "kinetic_energy": "S 78%, Zn 22%", "motion": "stretches Zn–S"}, {"frequency_cm-1": 249, "symmetry": "A1 (∥ c)", "relative_intensity": 76, "raman_active": true, "kinetic_energy": "S 86%", "motion": "stretches Zn–S"}, {"frequency_cm-1": 256, "symmetry": "B1 (∥ a)", "relative_intensity": 28, "raman_active": true, "kinetic_energy": "S 87%", "motion": "stretches Zn–S"}, {"frequency_cm-1": 259, "symmetry": "B2 (∥ b)", "relative_intensity": 0, "raman_active": true, "kinetic_energy": "S 82%", "motion": "stretches Zn–S"}, {"frequency_cm-1": 260, "symmetry": "A2", "relative_intensity": null, "raman_active": true, "kinetic_energy": "S 86%", "motion": "stretches Zn–S"}, {"frequency_cm-1": 260, "symmetry": "B2 (∥ b)", "relative_intensity": 0, "raman_active": true, "kinetic_energy": "S 85%", "motion": "stretches Zn–S"}, {"frequency_cm-1": 262, "symmetry": "A2", "relative_intensity": null, "raman_active": true, "kinetic_energy": "S 87%", "motion": "stretches Zn–S"}, {"frequency_cm-1": 264, "symmetry": "A1 (∥ c)", "relative_intensity": 24, "raman_active": true, "kinetic_energy": "S 86%", "motion": "stretches Zn–S"}, {"frequency_cm-1": 264, "symmetry": "B1 (∥ a)", "relative_intensity": 21, "raman_active": true, "kinetic_energy": "S 86%", "motion": "stretches Zn–S"}, {"frequency_cm-1": 291, "symmetry": "A1 (∥ c)", "relative_intensity": 95, "raman_active": true, "kinetic_energy": "S 72%, Zn 20%", "motion": "stretches Zn–S"}, {"frequency_cm-1": 292, "symmetry": "B1 (∥ a)", "relative_intensity": 28, "raman_active": true, "kinetic_energy": "S 71%, Zn 21%", "motion": "stretches Zn–S"}, {"frequency_cm-1": 296, "symmetry": "B2 (∥ b)", "relative_intensity": 0, "raman_active": true, "kinetic_energy": "S 70%, Zn 22%", "motion": "stretches Zn–S"}, {"frequency_cm-1": 296, "symmetry": "A2", "relative_intensity": null, "raman_active": true, "kinetic_energy": "S 70%, Zn 22%", "motion": "stretches Zn–S"}, {"frequency_cm-1": 297, "symmetry": "B2 (∥ b)", "relative_intensity": 0, "raman_active": true, "kinetic_energy": "S 70%, Zn 23%", "motion": "stretches Zn–S"}, {"frequency_cm-1": 300, "symmetry": "A2", "relative_intensity": null, "raman_active": true, "kinetic_energy": "S 70%, Zn 23%", "motion": "stretches Zn–S"}, {"frequency_cm-1": 301, "symmetry": "B1 (∥ a)", "relative_intensity": 9, "raman_active": true, "kinetic_energy": "S 72%, Zn 22%", "motion": "stretches Zn–S"}, {"frequency_cm-1": 301, "symmetry": "A1 (∥ c)", "relative_intensity": 0, "raman_active": true, "kinetic_energy": "S 72%, Zn 22%", "motion": "stretches Zn–S"}, {"frequency_cm-1": 334, "symmetry": "A1 (∥ c)", "relative_intensity": 0, "raman_active": true, "kinetic_energy": "S 81%, Sn 18%", "motion": "stretches Sn–S"}, {"frequency_cm-1": 335, "symmetry": "B2 (∥ b)", "relative_intensity": 100, "raman_active": true, "kinetic_energy": "S 80%, Sn 18%", "motion": "stretches Sn–S"}, {"frequency_cm-1": 340, "symmetry": "B1 (∥ a)", "relative_intensity": 2, "raman_active": true, "kinetic_energy": "S 80%, Sn 18%", "motion": "stretches Sn–S"}, {"frequency_cm-1": 341, "symmetry": "A1 (∥ c)", "relative_intensity": 0, "raman_active": true, "kinetic_energy": "S 79%, Sn 19%", "motion": "stretches Sn–S"}, {"frequency_cm-1": 342, "symmetry": "B2 (∥ b)", "relative_intensity": 2, "raman_active": true, "kinetic_energy": "S 81%, Sn 17%", "motion": "stretches Sn–S"}, {"frequency_cm-1": 343, "symmetry": "A2", "relative_intensity": null, "raman_active": true, "kinetic_energy": "S 80%, Sn 18%", "motion": "stretches Sn–S"}, {"frequency_cm-1": 345, "symmetry": "A2", "relative_intensity": null, "raman_active": true, "kinetic_energy": "S 90%", "motion": "stretches Sn–S"}, {"frequency_cm-1": 345, "symmetry": "A1 (∥ c)", "relative_intensity": 0, "raman_active": true, "kinetic_energy": "S 90%", "motion": "stretches Sn–S"}, {"frequency_cm-1": 346, "symmetry": "B1 (∥ a)", "relative_intensity": 6, "raman_active": true, "kinetic_energy": "S 83%", "motion": "stretches Sn–S"}, {"frequency_cm-1": 346, "symmetry": "B2 (∥ b)", "relative_intensity": 0, "raman_active": true, "kinetic_energy": "S 93%", "motion": "stretches Sn–S"}, {"frequency_cm-1": 347, "symmetry": "B1 (∥ a)", "relative_intensity": 10, "raman_active": true, "kinetic_energy": "S 85%", "motion": "stretches Sn–S"}, {"frequency_cm-1": 348, "symmetry": "A1 (∥ c)", "relative_intensity": 0, "raman_active": true, "kinetic_energy": "S 96%", "motion": "stretches Sn–S"}, {"frequency_cm-1": 349, "symmetry": "A2", "relative_intensity": null, "raman_active": true, "kinetic_energy": "S 90%", "motion": "stretches Sn–S"}, {"frequency_cm-1": 349, "symmetry": "B1 (∥ a)", "relative_intensity": 2, "raman_active": true, "kinetic_energy": "S 94%", "motion": "stretches Sn–S"}, {"frequency_cm-1": 350, "symmetry": "B2 (∥ b)", "relative_intensity": 0, "raman_active": true, "kinetic_energy": "S 89%", "motion": "stretches Sn–S"}, {"frequency_cm-1": 351, "symmetry": "B1 (∥ a)", "relative_intensity": 14, "raman_active": true, "kinetic_energy": "S 88%", "motion": "stretches Sn–S"}, {"frequency_cm-1": 351, "symmetry": "A1 (∥ c)", "relative_intensity": 67, "raman_active": true, "kinetic_energy": "S 88%", "motion": "stretches Sn–S"}, {"frequency_cm-1": 354, "symmetry": "A2", "relative_intensity": null, "raman_active": true, "kinetic_energy": "S 77%, Sn 20%", "motion": "stretches Sn–S"}, {"frequency_cm-1": 355, "symmetry": "B1 (∥ a)", "relative_intensity": 46, "raman_active": true, "kinetic_energy": "S 91%", "motion": "stretches Sn–S"}, {"frequency_cm-1": 355, "symmetry": "A1 (∥ c)", "relative_intensity": 2, "raman_active": true, "kinetic_energy": "S 91%", "motion": "stretches Sn–S"}, {"frequency_cm-1": 359, "symmetry": "B2 (∥ b)", "relative_intensity": 0, "raman_active": true, "kinetic_energy": "S 86%", "motion": "stretches Sn–S and Zn–S"}, {"frequency_cm-1": 359, "symmetry": "A2", "relative_intensity": null, "raman_active": true, "kinetic_energy": "S 87%", "motion": "stretches Sn–S and Zn–S"}, {"frequency_cm-1": 360, "symmetry": "A2", "relative_intensity": null, "raman_active": true, "kinetic_energy": "S 89%", "motion": "stretches Sn–S"}, {"frequency_cm-1": 363, "symmetry": "B2 (∥ b)", "relative_intensity": 0, "raman_active": true, "kinetic_energy": "S 87%", "motion": "stretches Sn–S"}, {"frequency_cm-1": 376, "symmetry": "B1 (∥ a)", "relative_intensity": 22, "raman_active": true, "kinetic_energy": "S 79%, Sn 20%", "motion": "stretches Sn–S"}, {"frequency_cm-1": 379, "symmetry": "A1 (∥ c)", "relative_intensity": 52, "raman_active": true, "kinetic_energy": "S 80%, Sn 18%", "motion": "stretches Sn–S"}, {"frequency_cm-1": 380, "symmetry": "A2", "relative_intensity": null, "raman_active": true, "kinetic_energy": "S 79%, Sn 21%", "motion": "stretches Sn–S"}, {"frequency_cm-1": 380, "symmetry": "B2 (∥ b)", "relative_intensity": 0, "raman_active": true, "kinetic_energy": "S 78%, Sn 22%", "motion": "stretches Sn–S"}, {"frequency_cm-1": 382, "symmetry": "A2", "relative_intensity": null, "raman_active": true, "kinetic_energy": "S 78%, Sn 22%", "motion": "stretches Sn–S"}, {"frequency_cm-1": 383, "symmetry": "B2 (∥ b)", "relative_intensity": 0, "raman_active": true, "kinetic_energy": "S 79%, Sn 20%", "motion": "stretches Sn–S"}, {"frequency_cm-1": 388, "symmetry": "A1 (∥ c)", "relative_intensity": 0, "raman_active": true, "kinetic_energy": "S 77%, Sn 22%", "motion": "stretches Sn–S"}, {"frequency_cm-1": 388, "symmetry": "B1 (∥ a)", "relative_intensity": 0, "raman_active": true, "kinetic_energy": "S 77%, Sn 22%", "motion": "stretches Sn–S"}]}, "structure": {"cell": {"a": 21.391, "b": 21.868, "c": 12.689}, "sites": [["Ba", "8a", 0, 0, 0.0034], ["Ba", "8a", 0, 0, 0.5], ["Ba", "16b", 0.001, 0.2482, 0.0019], ["Zn", "16b", 0.0723, 0.1253, 0.2143], ["Zn", "16b", 0.1115, 0.1246, 0.7501], ["Sn", "16b", 0.0701, 0.375, 0.2917], ["Sn", "16b", 0.1132, 0.3757, 0.752], ["S", "16b", 0.0277, 0.3759, 0.6327], ["S", "16b", 0.0327, 0.124, 0.8718], ["S", "16b", 0.0457, 0.1261, 0.3886], ["S", "16b", 0.0482, 0.3742, 0.1083], ["S", "16b", 0.1248, 0.4573, 0.3776], ["S", "16b", 0.1263, 0.4569, 0.8791], ["S", "16b", 0.125, 0.0431, 0.1294], ["S", "16b", 0.1245, 0.0432, 0.6266]], "relaxed_in": "r²SCAN+rVV10", "starting_structure": "a measured one from the Crystallography Open Database"}, "ground_state": {"method": "r²SCAN+rVV10", "program": "dft", "energy_above_hull_meV_per_atom": 10, "magnetic_order": "none"}, "notes_on_the_results": {"notes": ["The second strongest line, at 291 cm⁻¹, is 95% as strong as the strongest, so a small error could make them change places.", "The Born charges, as means over directions and each element's atoms, are 2.66 for Ba, 1.95 for Zn, 3.00 for Sn and −1.90 for S. A line's dipole needn't follow from the mean Born charges, since their principal values run from 2.01 to 3.03 for Ba, from 1.24 to 2.55 for Zn, from 2.17 to 3.54 for Sn and from −2.66 to −1.39 for S."]}, "run_times": {"this_property": ["r²SCAN+rVV10 finite-difference Γ-point phonons with their ground state (56 atoms, 16 k-points): 45 min on 16 vCPUs (Intel Xeon).", "r²SCAN DFPT permittivity and Born charges with their ground state (56 atoms, 16 k-points, further k-points of its own for the field's response): 2.2 min on 16 vCPUs (Intel Xeon).", "Together these used 13 vCPU-hours."]}}